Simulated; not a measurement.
{"formula": "Li4ReO5", "space_group": "P-1", "property": "refractive index and optical absorption", "method": {"name": "r²SCAN by independent particles, moved to HSE06's gap, without excitons, local fields, phonons or spin–orbit coupling", "program": "dft", "known_error": "We have no test on magnets, and in our tests on 54 other crystals with direct gaps over 1.2 eV, it missed the refractive index measured below the gap by 3% on average."}, "notes": ["Spin–orbit coupling, which is left out, may change the gap and this spectrum.", "The onsets share the error of HSE06's gap. In our one test on a magnet of a 4d or 5d metal HSE06's gap was about 2 eV wider than the measured one, and in 44 magnetic insulators of 3d metals it missed by 0.7 eV on average.", "Coordinates of k are in the reciprocal axes of the conventional cell.", "The remaining notes are on the crystal's structure and ground state.", "The magnetic orders were compared without spin–orbit coupling, which is strong on Re, and can change which is lowest.", "r²SCAN can choose the wrong magnetic order, or give one to a crystal that really has none."], "caution": "Some of these results are doubtful; see the notes after them.", "values": {"refractive_index_at_long_wavelengths": 2.17, "electronic_permittivity": 4.7, "refractive_index_at_589_nm": 2.25, "refractive_index_at_589_nm_by_polarisation": {"at 51° from b": 1.94, "at 39° from b": 2.21, "at 17° from a": 2.6}, "birefringence_at_long_wavelengths": 0.178, "birefringence_at_589_nm": 0.655, "abbe_number": null, "onset_of_direct_absorption_at_1_per_μm_eV": 1.81, "onset_above_band_gap_eV": 0.13, "onset_of_direct_absorption_at_10_per_μm_eV": 1.91, "direct_absorption_at_589_nm_per_μm": 12, "efficiency_of_an_ideal_solar_cell_0.5_μm_thick_by_direct_absorption_percent": 17.8}, "structure": {"cell": {"a": 4.993, "b": 5.075, "c": 7.726, "alpha": 108.19, "beta": 101.16, "gamma": 101.53}, "sites": [["Li", "1a", 0, 0, 0], ["Li", "1f", 0.5, 0, 0.5], ["Li", "2i", 0.0811, 0.1916, 0.6891], ["Li", "2i", 0.2028, 0.4039, 0.4048], ["Li", "2i", 0.2938, 0.5849, 0.0996], ["Re", "2i", 0.3928, 0.789, 0.7869], ["O", "2i", 0.0803, 0.6205, 0.8496], ["O", "2i", 0.1658, 0.805, 0.5651], ["O", "2i", 0.2803, 0.0049, 0.2425], ["O", "2i", 0.362, 0.1829, 0.9575], ["O", "2i", 0.4446, 0.4292, 0.6599]], "relaxed_in": "r²SCAN", "starting_structure": "a calculated one from the Open Quantum Materials Database"}, "ground_state": {"method": "r²SCAN", "program": "dft", "energy_above_hull_meV_per_atom": 15, "magnetic_order": "ferromagnetic", "kind_of_order_is_decided_in_this_method": false}, "notes_on_the_results": {"notes": ["Every transition is moved up by 1.23 eV, which makes the least direct gap 1.77 eV, as in HSE06. The band gap in HSE06 is 1.68 eV, and without phonons nothing is absorbed between the two.", "The transition across r²SCAN's least direct gap, at a point near k = (0.48, 0.02, −0.55), is weak: its Kane energy 2|p|²/m is 0.02 eV, as a mean over polarisations. That is summed over the 2 transitions within about 0.03 eV of the lowest. No transition at that point up to 3.0 eV higher has a mean Kane energy of 1 eV.", "The polarisations' onsets lie close together: their spread, from where one reaches 1 per μm to where all do, is 0.08 eV.", "Up to 9 eV, the mean ε₂, smoothed by 0.1 eV, has peaks of 2.4 at 2.1 eV and 8.0 at 5.5 eV.", "Light of 589 nm lies above the direct gap, so the index there is the real part of a complex one, which we haven't tested and which can change fast with the wavelength. The mean index doesn't rise from 656 nm to 486, where it is 2.73 and 1.90, so it has no Abbe number.", "Sunlight (AM1.5G) offers 23.0 mA/cm² above the band gap of 1.68 eV, of which a film 500 nm thick on a mirror, with no reflection at its front, absorbs 14.1 by direct transitions. With only the radiative loss of a perfect absorber with that gap, a film's efficiency would be 17.8%. That is as uncertain as the absorption near the edge.", "The shift exceeds the gap that it corrects, so the strength of the absorption near the edge is uncertain. Where that absorption is strong, the index is uncertain too, even at long wavelengths. In a magnet one shift for all transitions is crude, and those within an ion's own shell, which colour many such crystals, are missing. If p, d or f levels of Re form a band edge, spin–orbit coupling mixes them, which can brighten a weak or forbidden transition, though not one that parity forbids.", "HSE06 can hold up moments and open a false gap in a compound of a 4d or 5d metal that is really a metal, as many ruthenates and molybdates are.", "The remaining notes are on the crystal's structure and ground state.", "The magnetic order is undecided, since the lowest states are too close to rank with confidence.", "The gap depends on the order: in r²SCAN and on the same k-points, another state, with opposed spins and no net moment, has a gap that is 0.16 eV wider.", "Without a U, the gap in r²SCAN of a compound with moments on an open d shell can be several times too narrow."]}, "run_times": {"this_property": ["HSE06 single point with band energies (20 atoms, 48 k-points, bands at 9 k-points, spin-polarised): 54 s on 16 vCPUs (Intel Xeon).", "r²SCAN single point with independent-particle optics (20 atoms, 270 k-points, 114 bands, k·p interpolation between the k-points, spin-polarised): 44 s on 16 vCPUs (Intel Xeon).", "r²SCAN single point with independent-particle optics (20 atoms, 270 k-points, 1 k-point for the optics, 35 empty bands, spin-polarised): 43 s on 16 vCPUs (Intel Xeon).", "Together these used 38 vCPU-minutes."]}}